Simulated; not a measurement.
{"formula": "RbNa4Cu3F12", "space_group": "Im-3", "property": "magnetic ground state among collinear orders", "method": {"name": "r²SCAN", "program": "dft", "known_error": "On oxides and halides that come out as metals without a U in our tests, it told rightly whether a magnet has a net moment or is an antiferromagnet in 25 of 44, and gave moments to 32 of 38 that have no magnetic order. Its competing phases and elements may have used any of our builds. Put on one zero, their energies agreed within 0.13 meV per atom in nine of ten, but about one magnetic run in fifty ended in another state."}, "notes": ["The moments are spins alone, and a site's is that within a sphere whose radius is about 0.4 of its atom's shortest bond.", "The polarisation is averaged over about 0.1 eV.", "Without a U, r²SCAN can turn an insulating oxide or halide with moments into a metal.", "r²SCAN can give a metal moments that are too large, or that the real one lacks, and can choose the wrong order."], "caution": "Some of these results are doubtful; see the notes after them.", "structure": {"cell": {"a": 8.071}, "sites": [["Rb", "2a", 0, 0, 0], ["Na", "8c", 0.25, 0.25, 0.25], ["Cu", "6b", 0, 0.5, 0.5], ["F", "24g", 0, 0.1585, 0.3362]], "relaxed_in": "r²SCAN", "starting_structure": "a calculated one from the Alexandria database"}, "values": {"magnetic_order": "ferromagnetic", "kind_of_order_is_decided_in_this_method": false, "net_moment_μB_per_formula_unit": 2.0, "magnetisation_T": 0.089, "site_moments_μB": {"Cu": 0.51, "F": 0.04}, "spin_polarisation_at_fermi_level_percent": 100, "whole_band_gap_of_the_insulating_spin_eV": 2.53, "list_of_orders": [{"order": "spins opposed in 2/3 of the Cu–Cu pairs at 4.04 Å", "energy_meV_per_magnetic_atom": 0.0}, {"order": "parallel spins", "energy_meV_per_magnetic_atom": 0}, {"order": "spins opposed in all of the Cu–Cu pairs at 4.04 Å", "energy_meV_per_magnetic_atom": 0.0}, {"order": "spins opposed in 1/3 of the Cu–Cu pairs at 4.04 Å", "energy_meV_per_magnetic_atom": 0.1}]}, "ground_state": {"method": "r²SCAN", "program": "dft", "energy_above_hull_meV_per_atom": 45}, "notes_on_the_results": {"notes": ["By their coarse meshes of k-points, the list's energies can be several meV off.", "The magnetic order is undecided, since the lowest states are too close to rank with confidence. One of them has a net moment of 0.7 μB per formula unit, and the values are for another.", "This is the lowest state found from five collinear starts. The list's distances and energies, per Cu, are from rougher runs with fewer k-points, on the structure relaxed from parallel spins. With the full k-points, and relaxed only where that promised a gain, the best other state lies within 0.1 meV per Cu of it. The list leaves out the state without moments, which lies at +288.", "The ground state's Fermi level lies less than 0.1 eV above a gap of about 0.8 eV, with 2 electrons between them for every 20 atoms, and less than 0.1 eV below a gap of about 1.7 eV, with 1 hole between them for every 20 atoms. A functional without exact exchange, or a high symmetry, can spread out a carrier that the real crystal traps. It is a half-metal, with its gap in the minority spin."]}}